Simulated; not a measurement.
{"formula": "Sn3(PO4)F3", "space_group": "R3", "property": "large polarons", "method": {"name": "r²SCAN, by Fröhlich's model and Feynman's solution of it, from the band masses, the Born charges and the vibrations at Γ", "program": "dft", "known_error": "In our tests on six simple semiconductors and halides, the electrons' coupling lay within 20% of the value that follows from measurements in five (listed by Devreese, arXiv:cond-mat/0004497) and was half of it in CuCl (whose measured phonon we took from memory), and holes, edges of d or f bands and compounds of Pb, Bi or Po weren't tested."}, "notes": ["Spin–orbit coupling is left out. Where the edge is made of the p, d or f levels of Sn, it can change a mass severalfold, and the other values change with the mass.", "Masses are in electron masses, at the polar phonons' energy from each band edge, and α is the Fröhlich coupling. The model leaves out short-range forces, which can trap a carrier whatever its α.", "Here k is in the reciprocal vectors of the cell that is given.", "The remaining notes are on the crystal's structure and ground state.", "The gap in r²SCAN is typically 20 to 30% too narrow, by our tests."], "caution": "Some of these results are doubtful; see the notes after them.", "structure": {"cell": {"a": 11.954, "c": 4.64}, "sites": [["Sn", "9b", 0.0961, 0.5487, 0], ["P", "3a", 0, 0, 0.8363], ["O", "3a", 0, 0, 0.5009], ["O", "9b", 0.0851, 0.9445, 0.9358], ["F", "9b", 0.1317, 0.3967, 0.0547]], "relaxed_in": "r²SCAN", "starting_structure": "a measured one from the Crystallography Open Database"}, "values": {"electron_frohlich_coupling": null, "electron_polaron_binding_meV": null, "electron_polaron_mass_m_e": null, "hole_frohlich_coupling": null, "hole_polaron_binding_meV": null, "hole_polaron_mass_m_e": null, "mean_longitudinal_polar_phonon_meV": 39}, "ground_state": {"method": "r²SCAN", "program": "dft", "energy_above_hull_meV_per_atom": 0, "magnetic_order": "none"}, "notes_on_the_results": {"notes": ["ε∞ is 3.37 and ε₀ is 15.9, and 1/ε∞ − 1/ε₀, as a mean over directions, is 0.232. The longitudinal polar modes that screen most lie between 16 and 131 meV. One mean stands for them only roughly.", "Electrons, at the zone-boundary point k = (0.5, 0.5, 0): the conductivity mass is 0.88, and α uses ⟨√m⟩² = 1.0. Summed over the polar modes, α is 4.65, and with a mean phonon of 39 meV the length √(ħ/2mω) is 9.9 Å. The polaron is bound by 193 meV, and its mass is 4.6. With the band's anisotropy, the coupling is taken to add to the polaron's mass as α = 5.50 would in a round band. By direction and band, the masses run from about 0.50 to 3.0 or more, so one mass stands for them only roughly. None of these numbers for the electrons counts as a value, since in r²SCAN another valley, or a flat stretch of the band, lies within 0.05 eV of their edge, and the model leaves that out.", "Holes, at a point near k = (0, 0, 0.1): the conductivity mass is 0.29, and α uses ⟨√m⟩² = 3.0. Summed over the polar modes, α is 7.87, and with a mean phonon of 40 meV the length √(ħ/2mω) is 5.6 Å. The polaron is bound by 375 meV, and its mass is 0.47. With the band's anisotropy, the coupling is taken to add to the polaron's mass as α = 2.46 would in a round band. By direction and band, the masses run from about 1.8 to 28 or more, so one mass stands for them only roughly. The polaron's binding and mass are unsure, since so strongly coupled a carrier may well trap itself and hop, which a large polaron's model doesn't describe. None of these numbers for the holes counts as a value, since in some directions their band turns back short of the energy at which its mass is fitted, which can make the conductivity mass several times too light."]}, "run_times": {"this_property": ["r²SCAN DFPT Γ-point phonons, permittivity and Born charges with their ground state (11 atoms, 54 k-points, 96-point k-mesh for the field's response in a reduced basis): 2.3 min on 16 vCPUs (AMD EPYC).", "r²SCAN single point with band energies, 2 runs (11 atoms, 54 k-points): 9 s (bands at 189 k-points) and 9 s (bands at 134 k-points) on 16 vCPUs (AMD EPYC).", "r²SCAN single point with band energies, 5 runs (11 atoms, 54 k-points): from 7 s (bands at 1 k-point) to 11 s (bands at 15 k-points) on 4 vCPUs (AMD EPYC), summing to 43 s.", "Together these used 45 vCPU-minutes."]}}